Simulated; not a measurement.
{"formula": "Ba3Cu2Ga4", "space_group": "P-6m2", "property": "relaxed structure and formation energy", "method": {"name": "r²SCAN", "program": "dft", "known_error": "On alloys and other crystals with few anions or none in our tests, it missed measured formation enthalpies by 0.05 eV per atom and volumes by 1.5% on average. Its competing phases and elements may have used any of our builds. Put on one zero, their energies agreed within 0.13 meV per atom in nine of ten, but about one magnetic run in fifty ended in another state."}, "notes": ["A learned potential took the relaxation's first steps, and DFT finished it. No distortion of lower symmetry was looked for, except any that an order of spins or orbitals brings, so the crystal may be unstable against one.", "The hull is built from a list of measured and predicted phases of these elements, in the same method. Most of those were relaxed by a learned potential and then loosely by DFT, which in a few left the potential's cell as it was.", "In our tests the cohesive energies of 22 transition metals missed by 0.4 eV per atom on average, and a compound carries its elements' errors in proportion.", "The states at the Fermi level are averaged over about 0.1 eV.", "A label such as Ba1 counts that element's sites, in the structure's order.", "The formation energy is relative to bcc Ba, fcc Cu and α-Ga.", "Our list of phases has no other structure of this formula, so none was compared."], "caution": "Some of these results are doubtful; see the notes after them.", "structure": {"cell": {"a": 4.373, "c": 29.801}, "sites": [["Ba", "2g", 0, 0, 0.0757], ["Ba", "2g", 0, 0, 0.2476], ["Ba", "2g", 0, 0, 0.4129], ["Cu", "1c", "1/3", "2/3", 0], ["Cu", "1e", "2/3", "1/3", 0], ["Cu", "2h", "1/3", "2/3", 0.3302], ["Ga", "1d", "1/3", "2/3", 0.5], ["Ga", "1f", "2/3", "1/3", 0.5], ["Ga", "2h", "1/3", "2/3", 0.1599], ["Ga", "2i", "2/3", "1/3", 0.1601], ["Ga", "2i", "2/3", "1/3", 0.3299]], "relaxed_in": "r²SCAN", "before_relaxation": {"source": "a calculated one from the Alexandria database", "space_group": "P-6m2", "cell": {"a": 4.416, "c": 29.984}, "sites": [["Ba", "2g", 0, 0, 0.0754], ["Ba", "2g", 0, 0, 0.248], ["Ba", "2g", 0, 0, 0.4128], ["Cu", "1c", "1/3", "2/3", 0], ["Cu", "1e", "2/3", "1/3", 0], ["Cu", "2h", "1/3", "2/3", 0.3304], ["Ga", "1d", "1/3", "2/3", 0.5], ["Ga", "1f", "2/3", "1/3", 0.5], ["Ga", "2h", "1/3", "2/3", 0.1598], ["Ga", "2i", "2/3", "1/3", 0.1611], ["Ga", "2i", "2/3", "1/3", 0.3301]]}}, "values": {"formation_energy_eV_per_atom": -0.357, "energy_above_hull_meV_per_atom": 63, "cohesive_energy_eV_per_atom": 3.16, "band_gap_eV": 0.0, "states_at_fermi_level_per_eV_per_atom": 0.58, "unenhanced_sommerfeld_coefficient_mJ_per_K2_per_mol_of_atoms": 1.37, "density_g_per_cm3": 5.5, "volume_Å3_per_atom": 27.42, "magnetic_order": "ferromagnetic", "kind_of_order_is_decided_in_this_method": false, "net_moment_μB_per_formula_unit": 0.28, "dimensions_of_bonding": 3, "is_polar": false, "nearest_neighbours_Å": {"Cu–Cu": 2.52, "Cu–Ga": 2.52, "Ga–Ga": 2.52, "Ba–Cu": 3.38, "Ba–Ga": 3.52}, "neighbours": {"Ba1": "6 Cu at 3.38 Å and 6 Ga at 3.56 Å", "Ba2 and Ba3": "9 Ga at 3.52 to 3.63 Å, 3 Cu at 3.53 Å and 6 Ba at 4.37 Å", "Cu1 and Cu2": "3 Cu at 2.52 Å and 6 Ba at 3.38 Å", "Cu3": "3 Ga at 2.52 Å and 6 Ba at 3.53 Å", "Ga1, Ga2, Ga3 and Ga4": "3 Ga at 2.52 Å and 6 Ba at 3.56 to 3.63 Å", "Ga5": "3 Cu at 2.52 Å and 6 Ba (3 at 3.52 and 3 at 3.54 Å)"}, "lowest_mixture_of_other_formulas": [{"formula": "BaCuGa", "space_group": "P2_13", "share_of_atoms": 0.667, "formation_energy_eV_per_atom": -0.341, "structure_is_from": "Alexandria"}, {"formula": "BaGa2", "space_group": "P6/mmm", "share_of_atoms": 0.333, "formation_energy_eV_per_atom": -0.577, "structure_is_from": "the Materials Project"}], "energy_above_that_mixture_meV_per_atom": 63}, "notes_on_the_results": {"notes": ["Its moments are too faint for the states to be ranked, so the kind of order isn't decided.", "DFT often gives a metal weak moments that the real one lacks, so this one's may not be real."]}, "run_times": {"relaxation_and_ground_state": ["The learned potential PET-MAD, first guess at the structure, which DFT may not use (18 atoms): 14 s on 4 vCPUs (Intel Xeon).", "r²SCAN single point, 2 runs (18 atoms): 31 s (128 k-points, light settings) and 53 s (27 k-points, spin-polarised) on 4 vCPUs (Intel Xeon).", "r²SCAN single point, 8 runs (spin-polarised): from 18 s (18 atoms, 128 k-points, light settings) to 3.2 min (36 atoms, 64 k-points, light settings) on 16 vCPUs (Intel Xeon), summing to 9.1 min.", "r²SCAN relaxation, 2 runs (18 atoms, spin-polarised): 88 s (162 k-points, 5 steps) and 96 s (242 k-points, 4 steps) on 16 vCPUs (Intel Xeon).", "r²SCAN single point with band energies (18 atoms, 242 k-points, bands at 74 k-points, spin-polarised): 3.3 min on 16 vCPUs (Intel Xeon).", "Together these used 4.2 vCPU-hours."]}}